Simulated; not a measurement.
{"formula": "Zr5Ru4In", "space_group": "P4/mmm", "property": "optical response and colour of a metal", "method": {"name": "r²SCAN", "program": "dft", "known_error": "In our tests on 21 metals, its reflectance near 633 nm missed the measured one by 4 percentage points in the median, but by 19 to 28 in copper, TiN and AuAl₂, and in an earlier test by 38 in VN."}, "notes": ["The spectrum is that of independent particles, without local fields or spin–orbit coupling. The free electrons' damping isn't calculated, but taken as 0.1 eV. The transitions between bands are smeared by 0.1 eV, and their lifetimes, which would smooth peaks and dips, are left out.", "A reflectance is a flat surface's at normal incidence, and the colour is that of its mirror reflection in daylight. They and ε are means over polarisations. The film is free-standing and has that mean ε, and the sunlight is AM1.5G. The sphere is far smaller than the wavelength, and a value for a range is a mean over photon energy. The dip is the lowest clear local minimum from 390 to 750 nm, and its place is only rough.", "The lowest plasmon is taken as the first energy at which ε₁ rises through zero with an ε₂ under 2, or under 5 if that zero is sharp. The strongest peak of energy loss can lie far higher. Over 8 eV ε₁ often grazes zero, so the plasmon can be many eV wide, and another zero could have counted. Its energy hasn't been tested against measurement."], "values": {"unscreened_plasma_energy_of_free_electrons_eV": 2.59, "least_unscreened_plasma_energy_over_polarisations_eV": 2.12, "polarisation_of_plasmon_and_onset": "across c", "lowest_plasmon_eV": 12.24, "interband_onset_eV": null, "reflectance_percent": {"450 nm": 49, "550 nm": 52, "633 nm": 56, "650 nm": 56}, "permittivity_at_633_nm": {"ε1": 3.1, "ε2": 26}, "dip_in_reflectance": {"wavelength_nm": 460, "reflectance_percent": 49}, "interband_ε2": {"0.5 eV": 94, "0.75 eV": 53, "1 eV": 45, "1.25 eV": 30, "1.5 eV": 33, "2 eV": 25, "3 eV": 21, "5 eV": 14}, "colour_CIELAB": {"L*": 78, "a*": 2, "b*": 3, "C*": 4}, "sunlight_absorbed_by_an_opaque_piece_percent": 43, "daylight_through_a_10_nm_film_percent": 20, "width_of_hyperbolic_range_eV": 0.0, "absorption_of_a_small_sphere_in_water_um2_per_um3": {"400 to 700 nm": 11, "700 to 1350 nm": 4.0}, "mean_interband_ε2_from_800_to_2500_nm": 47}, "structure": {"cell": {"a": 3.241, "c": 17.431}, "sites": [["Zr", "1a", 0, 0, 0], ["Zr", "2g", 0, 0, 0.188], ["Zr", "2g", 0, 0, 0.3756], ["Ru", "2h", 0.5, 0.5, 0.0934], ["Ru", "2h", 0.5, 0.5, 0.2807], ["In", "1d", 0.5, 0.5, 0.5]], "relaxed_in": "r²SCAN", "starting_structure": "a calculated one from the Alexandria database"}, "ground_state": {"method": "r²SCAN", "program": "dft", "energy_above_hull_meV_per_atom": 37, "magnetic_order": "none"}, "notes_on_the_results": {"notes": ["The free electrons' plasma energy is 2.59 eV (2.8 across c and 2.1 along c). The plasmon is given for light polarised across c, where the crystal conducts best. That polarisation's ε₁ first rises through zero at 0.25 eV, but with an ε₂ of 135 that is too damped to count as a plasmon. The lowest zero that is sharp, or has little loss, is the plasmon at 12.24 eV.", "For light polarised across c, the ε₂ of the transitions between bands is already over 1 at 0.3 eV, the lowest energy that is looked at, so no onset is given. A clear window, in which it stays under 1 just above the plasmon, is looked for only where the plasmon lies under 5 eV.", "At 633 nm, depending on the polarisation, it reflects 57% across c and 54% along c, a contrast of 3 points.", "The absorption of a small sphere of it in water has no strong, clear peak between 0.5 and 5 eV, but rises to 38 μm² per μm³ by 5 eV. The sphere's plasmon needs ε₁ near −3.5 and a small ε₂.", "From 0.51 eV to 0.91 eV, ε₁ is negative for one polarisation and positive for another, and that is the widest of several such stretches. But to count as hyperbolic it has to be larger in size than ε₂ in both, and no such range is 0.05 eV wide. Within that stretch it comes nearest at 0.64 eV, where ε is −19 + 72i across c and 32 + 66i along c."]}, "run_times": {"this_property": ["r²SCAN single point with independent-particle optics (10 atoms, 507 k-points, 169 bands, k·p interpolation between the k-points): 1.9 min on 4 vCPUs (AMD EPYC)."]}}